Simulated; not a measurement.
{"formula": "C16H14BrNO2S2", "space_group": "P-1", "property": "relaxed structure and formation energy", "method": {"name": "r²SCAN+rVV10", "program": "dft", "known_error": "On molecular and organic crystals with hydrogen in our tests, none with a Hubbard U, it put 14 formation energies 0.1 eV per atom below their measured enthalpies, and made volumes 5% too small, on average. Its competing phases and elements may have used any of our builds. Put on one zero, their energies agreed within 0.13 meV per atom in nine of ten, but about one magnetic run in fifty ended in another state."}, "notes": ["The hull is built from a list of measured and predicted phases of these elements, in the same method. Most of those were relaxed by a learned potential and then loosely by DFT, which in a few left the potential's cell as it was.", "The formation energy leaves out zero-point energy, which matters with so much hydrogen.", "The cohesive energy is relative to free atoms, and not to free molecules.", "An organic compound can lie far above the hull and still keep, since its bonds change only over high barriers.", "The groups are judged by their atoms' distances, and leave out bonds to metals.", "A label such as C1 counts that element's sites, in the structure's order.", "The formation energy is relative to graphite, H₂ molecules, O₂ molecules, N₂ molecules, orthorhombic S₈ and solid Br₂.", "Our list of phases has no other structure of this formula, so none was compared.", "In a crystal of molecules, the gap in r²SCAN+rVV10 was typically 35 to 45% narrower than by G₀W₀ in our tests."], "structure": {"cell": {"a": 6.519, "b": 7.452, "c": 16.809, "alpha": 84.56, "beta": 82.79, "gamma": 83.15}, "sites": [["C", "2i", 0.0045, 0.4597, 0.3794], ["C", "2i", 0.0865, 0.4462, 0.8174], ["C", "2i", 0.0993, 0.4722, 0.1484], ["C", "2i", 0.1861, 0.7228, 0.843], ["C", "2i", 0.2489, 0.5576, 0.8119], ["C", "2i", 0.2713, 0.807, 0.0121], ["C", "2i", 0.3047, 0.8738, 0.8465], ["C", "2i", 0.3093, 0.9148, 0.6474], ["C", "2i", 0.3173, 0.2817, 0.405], ["C", "2i", 0.3403, 0.8595, 0.5696], ["C", "2i", 0.3544, 0.2282, 0.3273], ["C", "2i", 0.4104, 0.7263, 0.4182], ["C", "2i", 0.4341, 0.9368, 0.7822], ["C", "2i", 0.4508, 0.9166, 0.2111], ["C", "2i", 0.4582, 0.8715, 0.7004], ["C", "2i", 0.4736, 0.2394, 0.4571], ["H", "2i", 0.0626, 0.6411, 0.6495], ["H", "2i", 0.0904, 0.5447, 0.3334], ["H", "2i", 0.1033, 0.312, 0.7961], ["H", "2i", 0.1174, 0.4578, 0.5861], ["H", "2i", 0.1497, 0.7204, 0.0096], ["H", "2i", 0.2482, 0.5255, 0.1399], ["H", "2i", 0.2191, 0.8939, 0.5307], ["H", "2i", 0.2368, 0.2615, 0.2867], ["H", "2i", 0.2437, 0.8707, 0.0687], ["H", "2i", 0.2738, 0.6632, 0.4468], ["H", "2i", 0.3685, 0.8708, 0.403], ["H", "2i", 0.4072, 0.518, 0.7868], ["H", "2i", 0.4248, 0.7299, 1.0079], ["H", "2i", 0.4738, 0.6612, 0.3638], ["O", "2i", 0.1398, 0.3753, 0.436], ["O", "2i", 0.4282, 0.3012, 0.5305], ["N", "2i", 0.3554, 0.7941, 0.2118], ["S", "2i", 0.0759, 0.2618, 0.1207], ["S", "2i", 0.2646, 0.991, 0.934], ["Br", "2i", 0.0545, 0.0529, 0.6802]], "relaxed_in": "r²SCAN+rVV10", "before_relaxation": {"source": "a measured one from the Crystallography Open Database", "space_group": "P-1", "cell": {"a": 6.504, "b": 7.636, "c": 17.029, "alpha": 85.25, "beta": 82.42, "gamma": 83.12}, "sites": [["C", "2i", 0.0066, 0.4584, 0.3806], ["C", "2i", 0.0859, 0.4496, 0.8192], ["C", "2i", 0.0986, 0.4674, 0.1481], ["C", "2i", 0.1864, 0.7241, 0.841], ["C", "2i", 0.2606, 0.5541, 0.8096], ["C", "2i", 0.2779, 0.8012, 0.0081], ["C", "2i", 0.3044, 0.8719, 0.8444], ["C", "2i", 0.3084, 0.9163, 0.6484], ["C", "2i", 0.3221, 0.281, 0.4036], ["C", "2i", 0.3391, 0.8627, 0.5715], ["C", "2i", 0.3559, 0.2275, 0.3272], ["C", "2i", 0.4064, 0.7312, 0.4211], ["C", "2i", 0.4307, 0.9362, 0.7825], ["C", "2i", 0.4553, 0.9167, 0.2092], ["C", "2i", 0.4556, 0.8721, 0.7009], ["C", "2i", 0.4732, 0.2369, 0.4557], ["H", "2i", 0.0383, 0.6304, 0.648], ["H", "2i", 0.0787, 0.5394, 0.3439], ["H", "2i", 0.099, 0.3341, 0.8041], ["H", "2i", 0.1126, 0.4786, 0.5907], ["H", "2i", 0.1705, 0.7276, 0.004], ["H", "2i", 0.2231, 0.5186, 0.1404], ["H", "2i", 0.2361, 0.8925, 0.5382], ["H", "2i", 0.2532, 0.2573, 0.2937], ["H", "2i", 0.2584, 0.8457, 0.06], ["H", "2i", 0.2901, 0.6721, 0.4461], ["H", "2i", 0.3633, 0.8555, 0.4135], ["H", "2i", 0.396, 0.5185, 0.7874], ["H", "2i", 0.4119, 0.7331, 0.9998], ["H", "2i", 0.4557, 0.6842, 0.3707], ["O", "2i", 0.1446, 0.3755, 0.4354], ["O", "2i", 0.4288, 0.2959, 0.5291], ["N", "2i", 0.3616, 0.7988, 0.2086], ["S", "2i", 0.0776, 0.2614, 0.1231], ["S", "2i", 0.2642, 0.9845, 0.9338], ["Br", "2i", 0.0554, 0.0564, 0.6821]]}}, "values": {"formation_energy_eV_per_atom": -0.035, "energy_above_hull_meV_per_atom": 296, "cohesive_energy_eV_per_atom": 4.87, "band_gap_eV": 2.13, "gap_is_direct": false, "least_direct_gap_eV": 2.2, "density_g_per_cm3": 1.64, "volume_Å3_per_atom": 11.13, "magnetic_order": "none", "covalent_groups_of_non_metals_per_formula_unit": {"C16H14BrNO2S2": 1}, "dimensions_of_bonding": 0, "is_polar": false, "nearest_neighbours_Å": {"C–H": 1.08, "C–N": 1.16, "C–O": 1.34, "C–C": 1.37, "C–S": 1.71, "C–Br": 1.9}, "neighbours": {"C1 and C12": "3 H at 1.09 Å and 1 O at 1.43 Å", "C2, C5, C10 and C11": "1 H at 1.08 Å and 2 C at 1.37 to 1.41 Å (C–C–C 113 to 121°)", "C3": "1 H at 1.08 Å, 1 C at 1.37 Å and 1 S at 1.71 Å (C–C–S 112°)", "C4 and C7": "2 C at 1.37 to 1.45 Å (122 to 129° apart) and 1 S at 1.73 to 1.76 Å", "C6": "3 H at 1.09 Å and 1 S at 1.81 Å", "C8": "2 C at 1.39 Å (122° apart) and 1 Br at 1.90 Å", "C9 and C16": "1 O at 1.34 to 1.35 Å and 2 C at 1.39 to 1.41 Å", "C13 and C15": "3 C at 1.37 to 1.49 Å", "C14": "1 N at 1.16 Å and 1 C at 1.42 Å (N–C–C 175°)", "H1, H2, H3, H4, H5, H6, H7, H8, H9, H10, H11, H12, H13 and H14": "1 C at 1.08 to 1.09 Å", "O1 and O2": "2 C at 1.34 to 1.43 Å (116 to 117° apart)", "N": "1 C at 1.16 Å", "S1 and S2": "2 C at 1.71 to 1.81 Å (92 to 102° apart)", "Br": "1 C at 1.90 Å"}, "lowest_mixture_of_other_formulas": [{"formula": "C", "share_of_atoms": 0.403}, {"formula": "CH4", "space_group": "I-43m", "share_of_atoms": 0.208, "formation_energy_eV_per_atom": -0.258, "structure_is_from": "the Materials Project"}, {"formula": "H2O", "space_group": "R-3", "share_of_atoms": 0.167, "formation_energy_eV_per_atom": -1.067, "structure_is_from": "the Materials Project"}, {"formula": "NH4Br", "space_group": "P-43m", "share_of_atoms": 0.167, "formation_energy_eV_per_atom": -0.6, "structure_is_from": "the Materials Project"}, {"formula": "S", "share_of_atoms": 0.056}], "energy_above_that_mixture_meV_per_atom": 296}, "measured": ["Measured at 100 K: a = 6.504 Å, b = 7.636 Å, c = 17.029 Å, α = 85.25°, β = 82.42° and γ = 83.12° (Journal of Organic Chemistry, 2009; COD 4024668). The relaxed volume is 3.5% smaller. In the measured cell, the relaxed fractional coordinates put every atom but H within 0.09 Å of its measured place, and every H within 0.26 Å. A measured place of H is often rough, above all where it was found with X-rays, which hardly see H and put it too near the atom that it is bonded to."], "notes_on_the_results": {"notes": ["DFT reaches this structure both by itself and after a learned potential has taken the relaxation's first steps. No distortion of lower symmetry was looked for, except any that an order of spins or orbitals brings, so the crystal may be unstable against one.", "The strongest bonds, judged by their lengths, form separate C₁₆H₁₄O₂NS₂Br groups, and the shortest contact between those is H–O at 2.35 Å. Between atoms other than H it is N–Br at 3.19 Å.", "No moments survive from a start with parallel spins.", "The band gap is indirect, from the zone-boundary point k = (0, 0, 0.5) to the zone-boundary point k = (0.5, 0.5, 0). The least direct gap lies at the zone-boundary point k = (0.5, 0.5, 0.5). Here k is in the reciprocal axes of the conventional cell."]}, "run_times": {"relaxation_and_ground_state": ["The learned potential PET-MAD, first guess at the structure, which DFT may not use (72 atoms): 37 s on 4 vCPUs (Intel Xeon).", "r²SCAN+rVV10 single point, 2 runs (72 atoms, 12 k-points, spin-polarised): 26 to 28 s each on 16 vCPUs (Intel Xeon).", "r²SCAN+rVV10 relaxation, 3 runs (72 atoms): from 41 s (9 k-points, 12 steps) to 72 s (12 k-points, 13 steps) on 16 vCPUs (Intel Xeon), summing to 2.6 min.", "r²SCAN+rVV10 single point with band energies, 3 runs (72 atoms, 12 k-points): from 18 s (bands at 15 k-points) to 30 s (bands at 55 k-points) on 16 vCPUs (Intel Xeon), summing to 77 s.", "Together these used 78 vCPU-minutes."]}}